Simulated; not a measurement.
{"formula": "YTaPd2Sn2", "space_group": "Pmn2_1", "property": "orbital make-up of the electronic states", "method": {"name": "r²SCAN, with Löwdin's projections of the states", "program": "our DFT code", "known_error": "In our tests on 61 crystals, our DFT code and VASP agreed within 0.05 eV on a centre and 1 point on a share nine times in ten, but another choice of orbitals often changes a share by 10 to 60% of itself, and typically moves a centre by 0.1 eV, or by 0.3 for an early metal's d and 0.7 for a metal's p."}, "notes": ["Our DFT code projects the states on free atoms' orbitals, made orthogonal by Löwdin's method, and our own script averages over energy, so counts and shares are approximate.", "A shell's centre is the mean energy of the middle 80% of its filled states, over all its element's atoms, and its marks are the means around their 10% and 90% points. Its count includes its share of the bonds, so a formally empty shell has one too.", "Energies are from the valence-band top, and states are counted down to −12 eV, or −17 for Y 4d, Ta 5d, Sn 5s and Sn 5p. A shell may have gaps between its marks, so its centre is a mean and needn't be a level. Weight in a distant band can pull a mark far out, and the centre too.", "The shares of the highest filled and the lowest empty state are means over any states that are degenerate with them. Those within 0.3 eV can differ, since a flatter band nearby can outweigh that state.", "The rest of the states lies in shells that aren't named, such as most elements' outer s, or in no orbital, as between the atoms. Most metals' empty p shells aren't projected on, so their neighbours' counts and shares take in part of that weight.", "The d shell of Y is wide enough to take in part of the neighbours' states, so its weight in the filled states can be too high.", "These states are calculated without spin–orbit coupling, which would split Sn 5p and Ta 5d.", "The remaining notes are on the crystal's structure and ground state.", "In an intermetallic compound, boride, carbide or silicide of a transition metal, the gap in r²SCAN can be too wide as well as too narrow."], "structure": {"cell": {"a": 4.489, "b": 9.04, "c": 6.424}, "sites": [["Y", "2a", 0, 0.1213, 0], ["Ta", "2a", 0, 0.6233, 0.0044], ["Pd", "2a", 0, 0.3905, 0.2642], ["Pd", "2a", 0, 0.8535, 0.2375], ["Sn", "2a", 0, 0.1339, 0.4928], ["Sn", "2a", 0, 0.6214, 0.5169]], "relaxed_in": "r²SCAN", "starting_structure": "a calculated one from the Open Quantum Materials Database"}, "values": {"filled_shells": {"Y 4d": {"electrons_per_atom": 2.1, "centre_eV": -2.21, "lower_mark_eV": -6.3, "upper_mark_eV": -0.4}, "Ta 5d": {"electrons_per_atom": 3.8, "centre_eV": -2.32, "lower_mark_eV": -5.4, "upper_mark_eV": -0.6}, "Pd 4d": {"electrons_per_atom": 9.2, "centre_eV": -4.02, "lower_mark_eV": -5.0, "upper_mark_eV": -2.7}, "Sn 5s": {"electrons_per_atom": 1.4, "centre_eV": -7.64, "lower_mark_eV": -8.8, "upper_mark_eV": -3.1}, "Sn 5p": {"electrons_per_atom": 3.0, "centre_eV": -2.53, "lower_mark_eV": -5.1, "upper_mark_eV": -0.7}}, "shares_within_0.3_eV_of_the_valence_band_top_percent": {"Ta 5d": 39, "Y 4d": 29, "Sn 5p": 20, "Pd 4d": 6, "Sn 5s": 1, "the rest": 5}, "shares_within_0.3_eV_of_the_conduction_band_bottom_percent": {"Ta 5d": 44, "Pd 4d": 20, "Sn 5p": 17, "Y 4d": 15, "the rest": 3}, "shares_of_the_highest_filled_state_percent": {"Ta 5d": 46, "Y 4d": 35, "Sn 5p": 10, "Pd 4d": 2, "the rest": 7}, "shares_of_the_lowest_empty_state_percent": {"Ta 5d": 40, "Pd 4d": 22, "Y 4d": 18, "Sn 5p": 18, "the rest": 2}}, "ground_state": {"method": "r²SCAN", "program": "our DFT code", "energy_above_hull_meV_per_atom": 45, "magnetic_order": "none"}, "run_times": {"this_property": ["Our DFT code, r²SCAN single point with density of states (12 atoms, 140 k-points, 702-point k-mesh for the density of states): 2.4 min on 16 vCPUs (Intel Xeon)."]}}